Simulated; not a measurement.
{"formula": "Ba2GaGeN", "space_group": "P2_1/m", "property": "point defect", "of": {"defect": "Ba vacancy", "site": ["Ba", "2e", 0.1887, 0.25, 0.3819]}, "method": {"name": "HSE06 supercell at one k-point, with the atoms held where r²SCAN+rVV10 left them after a search in PBEsol, and corrected for its size", "program": "VASP 6.6.1, with our DFT code for the band gap and the permittivities, and pydefect 0.10.1 for the correction", "known_error": "This sort of defect wasn't checked systematically, but donors' levels deeper than 0.1 eV were 0.3 eV from measured ones on average, and anion vacancies' 0.5 eV; those tests had no host whose gap r²SCAN closes."}, "notes": ["Charges from +2 to −2 were calculated, in a supercell of 50 atoms whose images lie 10.6 Å apart. There, at one mean-value k-point, away from Γ, VASP relaxed 24 defect structures with PBEsol, and then, with r²SCAN+rVV10, the best at each charge that the defect held. A relaxation stops, often at its first step in the second functional, once it is predicted to gain under 4 meV more in the first or 8 meV in the second, and that gain is counted. One that runs out of steps may have up to 50 meV left. The size correction (after Kumagai and Oba) uses a static permittivity of 16 to 39 by axis, from our DFT code's perturbation theory with r²SCAN. That functional gives this crystal a direct gap of only 0.51 eV, so the permittivity is a rough one, from a coarse k-mesh that avoids the points of high symmetry. Of two sites it is on the one that is lowest at a charge of −2, by 0.02 eV in PBEsol. Its other charges were started only there, and on another site its levels may differ.", "At a charge of 0 or above, the vacancy's holes can bond the anions around it in many ways. So further starting structures brought those anions together, or moved one towards the empty site. The most promising new structures, if any, were also relaxed in r²SCAN+rVV10, and count where it finds them clearly lower. A still lower one isn't ruled out.", "A shallow level's depth isn't the hybrid's own, since the model takes its mass and permittivity from the study in r²SCAN."], "caution": "Some of these results are doubtful; see the notes after them.", "structure": {"cell": {"a": 7.246, "b": 4.184, "c": 9.265, "beta": 108.86}, "sites": [["Ba", "2e", 0.1887, 0.25, 0.3819], ["Ba", "2e", 0.2033, 0.25, 0.9609], ["Ga", "2e", 0.5398, 0.25, 0.754], ["Ge", "2e", 0.6575, 0.25, 0.297], ["N", "2e", 0.8146, 0.25, 0.8281]], "relaxed_in": "r²SCAN+rVV10", "starting_structure": "a measured one from the Crystallography Open Database"}, "values": {"host_band_gap_eV": 0.38, "stable_charges": [0, -1, -2], "transition_levels": [{"charges": "0/-1", "above_valence_band_eV": 0.0, "below_conduction_band_eV": 0.38, "kind": "shallow acceptor"}, {"charges": "-1/-2", "above_valence_band_eV": 0.02, "below_conduction_band_eV": 0.36, "kind": "shallow acceptor"}]}, "ground_state": {"method": "r²SCAN+rVV10", "program": "our DFT code", "energy_above_hull_meV_per_atom": 0, "magnetic_order": "none"}, "notes_on_the_results": {"notes": ["VASP then ran HSE06 on three of the defect's structures and on the perfect cell, with the atoms held. Those are the states that were stable in r²SCAN or might become so, and the hybrid hasn't tested any other charge. The valence-band top is the perfect cell's highest level, moved by r²SCAN's step from its k-point to the true top, and the gap of 0.4 eV is HSE06's by our DFT code.", "As the Fermi level rises through the gap, the defect's charge goes from 0 to −1, then −2. (0/−1) is shallow: no deeper state of its hole was found, and a hydrogen-like model with a calculated band mass of 0.24 free-electron masses binds it by under 0.01 eV. (−1/−2) is shallow: no deeper state of its hole was found, and a hydrogen-like model with a calculated band mass of 0.24 free-electron masses binds it by roughly 0.02 eV. No positive state was found to be stable in the gap (though the crossing (+2/−2) lies only 0.04 eV inside the valence band).", "Counting from the valence-band top, the study from r²SCAN+rVV10's energies, in the same gap, has (0/−1) shallow, under 0.01 eV from the valence-band top by a hydrogen-like model; (−1/−2) shallow, about 0.02 eV from the valence-band top by a hydrogen-like model.", "At a charge of −2, its 2 nearest N (at first 2.85 Å away) move about 0.3 Å outwards, and its 2 nearest Ga (at first 3.38 Å away) move by under 0.05 Å on average.", "With so narrow a gap in r²SCAN the bands are far from parabolic, so the band mass is rough, and so is a shallow level's depth.", "In r²SCAN+rVV10 the crystal's bands meet or nearly do, so its step to the valence-band top is rough.", "The remaining notes are on the crystal's structure and ground state.", "In r²SCAN+rVV10, a gap as narrow as this crystal's is often half the real one, or less."]}, "run_times": {"this_property": ["Our DFT code, r²SCAN single point, 2 runs (10 atoms): 8 s (36 k-points) and 14 s (144 k-points) on 4 vCPUs (AMD EPYC).", "Our DFT code, r²SCAN single point with band energies (10 atoms, 96 k-points, bands at 160 k-points): 14 s on 16 vCPUs (AMD EPYC).", "Our DFT code, r²SCAN single point with band energies, 2 runs (10 atoms, 96 k-points): 13 s (bands at 15 k-points) and 14 s (bands at 22 k-points) on 4 vCPUs (AMD EPYC).", "Our DFT code, HSE06 single point with band energies, 4 runs (10 atoms, 70 k-points): from 3.0 min (bands at 2 k-points) to 6.0 min (bands at 14 k-points) on 16 vCPUs (AMD EPYC), summing to 18 min.", "Our DFT code, r²SCAN single point with band energies (10 atoms, 72 k-points, bands at 4 k-points): 13 s on 4 vCPUs (AMD EPYC).", "Our DFT code, r²SCAN DFPT permittivity and Born charges with their ground state (10 atoms, 36 k-points): 2.1 min on 16 vCPUs (AMD EPYC).", "Our DFT code, r²SCAN DFPT Γ-point phonons with their ground state (10 atoms, 36 k-points): 7.4 min on 16 vCPUs (AMD EPYC).", "pydefect, finite-size charge corrections, 22 runs: 2 to 6 s each on 4 vCPUs (AMD EPYC), summing to 65 s.", "Its runs, timed or not, include those on the perfect crystal, and the semilocal search for the defect's structures."]}}